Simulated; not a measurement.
{"formula": "Na2SnTeO6", "space_group": "P2_1/c", "property": "effective masses", "method": {"name": "r²SCAN without spin–orbit coupling or phonons, as the bare bands' conductivity masses, averaged over each edge's carriers at 300 K", "program": "The DFT code and BoltzTraP2 26.3.1", "known_error": "We have no test on bands as narrow as its holes', whose masses depend strongly on the functional, and whose real carriers often hop as small polarons, while in our tests the electrons' masses of 12 semiconductors were 8% off HSE06's."}, "notes": ["A carrier's mass is the harmonic mean over directions.", "The distance to the next band is the least at one k-point, among the states within 0.1 eV of the edge.", "The remaining notes are on the crystal's structure and ground state.", "A real form can lie above another if it is made at high pressure or temperature. DFT can also misrank two forms, as r²SCAN puts rutile above anatase, and hcp Co above bcc.", "The gap of an oxide of Zn, Cd, In or tetravalent Sn in r²SCAN is often half the real one."], "values": {"electron_mass_mₑ": 0.49, "electron_masses_by_direction_mₑ": {"along b": 0.46, "at 3° from the normal to the ab plane": 0.49, "at 3° from a": 0.55}, "electron_density_of_states_mass_mₑ": 0.49, "effective_density_of_conduction_states_at_300_K_per_cm3": 8.6e+18, "conduction_bottom_at": "Γ", "distance_to_the_next_conduction_band_eV": 2.43, "hole_mass_mₑ": 4.5, "hole_masses_by_direction_mₑ": {"along b": 3.4, "along c": 5.0, "normal to the bc plane": 6.0}, "hole_density_of_states_mass_mₑ": 7.2, "effective_density_of_valence_states_at_300_K_per_cm3": 4.8e+20, "valence_top_at": "Γ", "distance_to_the_next_valence_band_eV": 0.0}, "structure": {"cell": {"a": 5.405, "b": 5.483, "c": 9.41, "beta": 125.07}, "sites": [["Na", "4e", 0.2406, 0.0409, 0.7498], ["Sn", "2a", 0, 0, 0], ["Te", "2d", 0.5, 0, 0.5], ["O", "4e", 0.1664, 0.1966, 0.4547], ["O", "4e", 0.2601, 0.7131, 0.4526], ["O", "4e", 0.3487, 0.0251, 0.2589]], "relaxed_in": "r²SCAN", "starting_structure": "a measured one from the Crystallography Open Database"}, "ground_state": {"method": "r²SCAN", "program": "dft", "energy_above_hull_meV_per_atom": 43, "magnetic_order": "none"}, "notes_on_the_results": {"notes": ["The remaining notes are on the crystal's structure and ground state.", "The crystal lies 43 meV per atom above another structure of this formula, one from our own calculations in space group R3."]}, "run_times": {"this_property": ["r²SCAN single point with band energies, 6 runs (20 atoms, 36 k-points): from 10 s (bands at 74 k-points) to 16 s (bands at 279 k-points) on 16 vCPUs (AMD EPYC), summing to 80 s.", "BoltzTraP2, band interpolation and Boltzmann transport (20 atoms, 7 bands, 639 irreducible k-points): 30 s on 4 vCPUs (AMD EPYC).", "Together these used 23 vCPU-minutes."]}}